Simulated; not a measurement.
{"formula": "Rb2NpCl4F2", "space_group": "C2/m", "property": "effective masses", "method": {"name": "r²SCAN+rVV10 without spin–orbit coupling or phonons, as the bare bands' conductivity masses, averaged over each edge's carriers at 300 K", "program": "The DFT code and BoltzTraP2 26.3.1"}, "notes": ["A carrier's mass is the harmonic mean over directions.", "The distance to the next band is the least at one k-point, among the states within 0.1 eV of the edge.", "A density-of-states mass is that of one band with both spins which would hold as many carriers.", "The moments are held in their order, which a real crystal may have lost at 300 K. Another order, even of nearly the same energy, can halve or double a heavy mass.", "Values are capped at 50 mₑ. A heavier mass is only rough, and the interpolation's noise can make it far too light.", "In reality an actinide's 5f bands are much changed by spin–orbit coupling and by correlation, which are left out, so the figures for any edge that is made of them are only a rough guide.", "Coordinates of k are in the reciprocal axes of the conventional cell.", "The remaining notes are on the crystal's structure and ground state.", "A partly filled 5f shell has several states in r²SCAN, and a calculation can end in one that is up to 0.1 eV per atom above the lowest, with another gap and another ranking of the magnetic orders.", "The ground state's moments on neptunium are the spins alone, without the orbital moments that spin–orbit coupling brings. The real moments on neptunium, and their order, may be quite different, or they may vanish.", "r²SCAN puts the filled 5f levels of neptunium too high and the empty ones too low, so the real gap may be much wider than r²SCAN's, as it was by 1.5 to 2 eV in our tests of three dioxides.", "r²SCAN+rVV10 can choose the wrong magnetic order, or give one to a crystal that really has none."], "caution": "Some of these results are doubtful; see the notes after them.", "values": {"electron_mass_mₑ": 12, "electron_masses_by_direction_mₑ": {"along b": 3.9, "at 6° from c": "over 50", "at 6° from the normal to the bc plane": "over 50"}, "electron_density_of_states_mass_mₑ": 12, "effective_density_of_conduction_states_at_300_K_per_cm3": 1.1e+21, "conduction_bottom_at": "zone-boundary point k = (0.5, 0.5, 0)", "distance_to_the_next_conduction_band_of_its_spin_eV": 0.0, "distance_to_the_conduction_bottom_of_the_other_spin_eV": 0.38, "hole_mass_mₑ": 35, "hole_masses_by_direction_mₑ": {"along b": 21, "along c": 29, "normal to the bc plane": "over 50"}, "hole_density_of_states_mass_mₑ": 16, "effective_density_of_valence_states_at_300_K_per_cm3": 1.6e+21, "valence_top_at": "zone-boundary point k = (0, 0, 0.5)", "distance_to_the_next_valence_band_of_its_spin_eV": 0.0, "distance_to_the_valence_top_of_the_other_spin_eV": 1.36}, "structure": {"cell": {"a": 11.446, "b": 7.467, "c": 5.593, "beta": 100.07}, "sites": [["Rb", "4i", 0.3355, 0, 0.682], ["Np", "2a", 0, 0, 0], ["Cl", "8j", 0.105, 0.2575, 0.7909], ["F", "4i", 0.144, 0, 0.2877]], "relaxed_in": "r²SCAN+rVV10", "starting_structure": "a calculated one from the Alexandria database"}, "ground_state": {"method": "r²SCAN+rVV10", "program": "dft", "energy_above_hull_meV_per_atom": 16, "magnetic_order": "ferromagnetic", "kind_of_order_is_decided_in_this_method": false}, "notes_on_the_results": {"notes": ["Electrons, whose edge lies at the zone-boundary point k = (0.5, 0.5, 0): 3.94 mₑ along b, 340 at 6° from c and 1000 at 6° from the normal to the bc plane, with a harmonic mean of 11.6. Their density-of-states mass, that of one band with both spins which would hold as many carriers as all their valleys do, is 12.3 mₑ. At the edge's own wavevector, the next band of its spin lies 0.13 eV higher. Among the states within 0.1 eV of the edge, that vertical distance falls to zero. The other spin's edge lies about 0.38 eV higher.", "Holes, whose edge lies at the zone-boundary point k = (0, 0, 0.5): 20.8 mₑ along b, 29.4 along c and 310 normal to the bc plane, with a harmonic mean of 35.2. Their density-of-states mass, that of one band with both spins which would hold as many carriers as all their valleys do, is 16.2 mₑ. At the edge's own wavevector, the next band of its spin lies 0.06 eV lower. Among the states within 0.1 eV of the edge, that vertical distance falls to zero. The other spin's edge lies about 1.36 eV lower.", "The gap of these bands, 1.82 eV, is well under HSE06's, 3.76, so their edges may be other states than the real ones, or have other shapes.", "The interpolation failed our checks on a uniform k-mesh of 216 points, so these masses are from one of 720, with any finer points near the band edges.", "The remaining notes are on the crystal's structure and ground state.", "The magnetic order is undecided, since the lowest states are too close to rank with confidence.", "The magnetic order is in doubt, since the runs that ranked the orders may have filled the orbitals differently."], "on_the_method": {"known_error": "We have no test on magnets or on bands as narrow as its electrons' and holes', whose masses depend strongly on the functional, and whose real carriers often hop as small polarons."}}, "run_times": {"this_property": ["r²SCAN+rVV10 single point with band energies, 8 runs (9 atoms, 192 k-points, spin-polarised): from 47 s (bands at 205 k-points) to 2.1 min (bands at 320 k-points) on 16 vCPUs (Intel Xeon), summing to 11 min.", "BoltzTraP2, band interpolation and Boltzmann transport, 2 runs (9 atoms, 8 bands): 5 s (283 irreducible k-points) and 8 s (962 irreducible k-points) on 4 vCPUs (Intel Xeon).", "Together these used 2.9 vCPU-hours."]}}